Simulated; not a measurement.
{"formula": "NaAgPuCl6", "space_group": "P-31c", "property": "effective masses", "method": {"name": "r²SCAN+rVV10 without spin–orbit coupling or phonons, as the bare bands' conductivity masses, averaged over each edge's carriers at 300 K", "program": "The DFT code and BoltzTraP2 26.3.1"}, "notes": ["A carrier's mass is the harmonic mean over directions.", "The distance to the next band is the least at one k-point, among the states within 0.1 eV of the edge.", "The masses are averaged over magnetic domains.", "A density-of-states mass is that of one band with both spins which would hold as many carriers.", "The moments are held in their order, which a real crystal may have lost at 300 K. Another order, even of nearly the same energy, can halve or double a heavy mass.", "Values are capped at 50 mₑ. A heavier mass is only rough, and the interpolation's noise can make it far too light.", "In reality an actinide's 5f bands are much changed by spin–orbit coupling and by correlation, which are left out, so the figures for any edge that is made of them are only a rough guide.", "Coordinates of k are in the reciprocal axes of the conventional cell.", "The remaining notes are on the crystal's structure and ground state.", "A partly filled 5f shell has several states in r²SCAN, and a calculation can end in one that is up to 0.1 eV per atom above the lowest, with another gap and another ranking of the magnetic orders.", "r²SCAN puts the filled 5f levels of plutonium too high and the empty ones too low, so the real gap may be much wider than r²SCAN's, as it was by 1.5 to 2 eV in our tests of three dioxides.", "r²SCAN+rVV10 can choose the wrong magnetic order, or give one to a crystal that really has none."], "caution": "Some of these results are doubtful; see the notes after them.", "values": {"electron_mass_mₑ": 29, "electron_masses_by_direction_mₑ": {"in the ab plane": 21, "along c": "over 50"}, "electron_density_of_states_mass_mₑ": 14, "effective_density_of_conduction_states_at_300_K_per_cm3": 1.4e+21, "conduction_bottom_at": "M", "distance_to_the_next_conduction_band_of_its_spin_eV": 0.0, "distance_to_the_conduction_bottom_of_the_other_spin_eV": 1.11, "hole_mass_mₑ": 5.4, "hole_masses_by_direction_mₑ": {"in the ab plane": 7.1, "along c": 3.6}, "hole_density_of_states_mass_mₑ": 5.4, "effective_density_of_valence_states_at_300_K_per_cm3": 3.1e+20, "valence_top_at": "near k = (0.65, −0.3, 0.34)", "distance_to_the_next_valence_band_of_its_spin_eV": 0.0, "distance_to_the_valence_top_of_the_other_spin_eV": 0.09}, "structure": {"cell": {"a": 6.772, "c": 11.725}, "sites": [["Na", "2c", "1/3", "2/3", 0.25], ["Ag", "2b", 0, 0, 0], ["Pu", "2d", "2/3", "1/3", 0.25], ["Cl", "12i", 0.016, 0.3465, 0.625]], "relaxed_in": "r²SCAN+rVV10", "starting_structure": "a calculated one from the Alexandria database"}, "ground_state": {"method": "r²SCAN+rVV10", "program": "dft", "energy_above_hull_meV_per_atom": 8, "magnetic_order": "ferromagnetic", "kind_of_order_is_decided_in_this_method": false}, "notes_on_the_results": {"notes": ["Electrons, whose edge lies at M: 21.0 mₑ in the ab plane and 140 along c, with a harmonic mean of 29.2. Their density-of-states mass, that of one band with both spins which would hold as many carriers as all their valleys do, is 14.5 mₑ. At the edge's own wavevector, the next band of its spin lies 0.02 eV higher. Among the states within 0.1 eV of the edge, that vertical distance falls to zero. The other spin's edge lies about 1.11 eV higher.", "HSE06 puts the valence top at M, so the holes' masses may differ from these.", "The gap of these bands, 0.82 eV, is well under HSE06's, 2.02, so their edges may be other states than the real ones, or have other shapes.", "The remaining notes are on the crystal's structure and ground state.", "The ground state's moments on plutonium are the spins alone, without the orbital moments that spin–orbit coupling brings. The real moments on plutonium, and their order, may be quite different, or they may vanish.", "The magnetic order is undecided, since the lowest states are too close to rank with confidence.", "The gap depends on the order: in r²SCAN+rVV10 and on the same k-points, another state, with opposed spins and no net moment, has a gap that is 0.09 eV wider.", "A distortion to a lower symmetry strains the crystal by up to 1.1% and shifts atoms by up to 0.03 Å, which is averaged out in the structure that is given."], "on_the_method": {"known_error": "We have no test on magnets or on bands as narrow as its electrons' and holes', whose masses depend strongly on the functional, and whose real carriers often hop as small polarons."}}, "run_times": {"this_property": ["r²SCAN+rVV10 single point with band energies, 7 runs (18 atoms, 108 k-points, spin-polarised): from 2.5 min (bands at 1 k-point) to 6.5 min (bands at 320 k-points) on 16 vCPUs (Intel Xeon), summing to 32 min.", "BoltzTraP2, band interpolation and Boltzmann transport (18 atoms, 15 bands, 612 irreducible k-points): 40 s on 4 vCPUs (AMD EPYC).", "Together these used 8.6 vCPU-hours."]}}